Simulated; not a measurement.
{"formula": "Mg3Ni2Sn", "space_group": "Fd-3m", "property": "relaxed structure and formation energy", "method": {"name": "r²SCAN", "program": "dft", "known_error": "On alloys and other crystals with few anions or none in our tests, it missed measured formation enthalpies by 0.05 eV per atom and volumes by 1.5% on average. Its competing phases and elements may have used any of our builds. Put on one zero, their energies agreed within 0.13 meV per atom in nine of ten, but about one magnetic run in fifty ended in another state."}, "notes": ["A learned potential took the relaxation's first steps, and DFT finished it. No distortion of lower symmetry was looked for, except any that an order of spins or orbitals brings, so the crystal may be unstable against one.", "The values with spin–orbit coupling rest on a further run, with no atom moved. All the others leave it out.", "The hull is built from a list of measured and predicted phases of these elements, in the same method. Most of those were relaxed by a learned potential and then loosely by DFT, which in a few left the potential's cell as it was.", "In our tests the cohesive energies of 22 transition metals missed by 0.4 eV per atom on average, and a compound carries its elements' errors in proportion.", "The states at the Fermi level are averaged over about 0.1 eV.", "The formation energy is relative to hcp Mg, ferromagnetic fcc Ni and grey Sn.", "Our list of phases has no other structure of this formula, so none was compared.", "r²SCAN puts grey tin, the reference for Sn, about 0.1 eV per atom too far below white tin, the metal (against the real difference in Mehl et al., arXiv:2010.07168). So a metal's formation energy can be about 0.1 eV too high for each Sn atom, as our fit to measured intermetallics also finds, with a wide scatter. That changes its energy above the hull only where elemental Sn is a competing phase."], "structure": {"origin_choice": 2, "cell": {"a": 11.759}, "sites": [["Mg", "48f", 0.4335, 0.125, 0.125], ["Ni", "32e", 0.2112, 0.2112, 0.2112], ["Sn", "16c", 0, 0, 0]], "relaxed_in": "r²SCAN", "before_relaxation": {"source": "a guess, made by putting other elements into another crystal's structure, and relaxing or resizing it with learned potentials", "space_group": "Fd-3m", "origin_choice": 2, "cell": {"a": 11.756}, "sites": [["Mg", "48f", 0.433, 0.125, 0.125], ["Ni", "32e", 0.2111, 0.2111, 0.2111], ["Sn", "16c", 0, 0, 0]]}}, "values": {"formation_energy_eV_per_atom": -0.219, "energy_above_hull_meV_per_atom": 0, "cohesive_energy_eV_per_atom": 3.17, "band_gap_eV": 0.0, "states_at_fermi_level_per_eV_per_atom": 0.48, "unenhanced_sommerfeld_coefficient_mJ_per_K2_per_mol_of_atoms": 1.14, "density_g_per_cm3": 5.05, "volume_Å3_per_atom": 16.94, "magnetic_order": "none", "formation_energy_with_spin_orbit_eV_per_atom": -0.218, "band_gap_with_spin_orbit_eV": 0.0, "states_at_fermi_level_with_spin_orbit_per_eV_per_atom": 0.49, "dimensions_of_bonding": 3, "is_polar": false, "nearest_neighbours_Å": {"Ni–Sn": 2.57, "Mg–Ni": 2.74}, "neighbours": {"Mg": "4 Ni (2 at 2.74 and 2 at 2.98 Å), 2 Sn at 3.00 Å and 8 Mg (4 at 3.10 and 4 at 3.18 Å)", "Ni": "3 Sn at 2.57 Å, 6 Mg (3 at 2.74 and 3 at 2.98 Å) and 3 Ni at 2.87 Å", "Sn": "6 Ni at 2.57 Å and 6 Mg at 3.00 Å [icosahedron]"}, "lowest_mixture_of_other_formulas": [{"formula": "MgNi2", "space_group": "P6_3/mmc", "share_of_atoms": 0.5, "formation_energy_eV_per_atom": -0.167, "structure_is_from": "the Materials Project"}, {"formula": "Mg2Sn", "space_group": "Fm-3m", "share_of_atoms": 0.5, "formation_energy_eV_per_atom": -0.26, "structure_is_from": "the Materials Project"}], "energy_above_that_mixture_meV_per_atom": -5}, "notes_on_the_results": {"notes": ["The relaxed crystal is itself among the listed phases, one built by analogy with a form of Ni₂Zn₃Ge.", "No lower state came from starting with parallel spins."]}, "run_times": {"relaxation_and_ground_state": ["The learned potential PET-OMat, first guess at the structure, which DFT may not use (24 atoms): 13 s on 4 vCPUs (Intel Xeon).", "r²SCAN single point, 3 runs (24 atoms): from 22 s (5×5×5 k-mesh, light settings) to 38 s (6×6×6 k-mesh) on 4 vCPUs (Intel Xeon), summing to 94 s.", "r²SCAN single point, 2 runs (24 atoms, 5×5×5 k-mesh, spin-polarised, light settings): 10 to 15 s each on 16 vCPUs (Intel Xeon).", "r²SCAN relaxation (24 atoms, 5×5×5 k-mesh, 5 steps): 16 s on 16 vCPUs (Intel Xeon).", "r²SCAN single point with band energies (24 atoms, 5×5×5 k-mesh, bands at 29 k-points): 21 s on 16 vCPUs (Intel Xeon).", "r²SCAN single point with density of states (24 atoms, 4×4×4 k-mesh, 8×8×8 k-mesh for the density of states): 13 s on 16 vCPUs (Intel Xeon).", "r²SCAN+SOC single point with density of states (24 atoms, 4×4×4 k-mesh, 8×8×8 k-mesh for the density of states): 44 s on 16 vCPUs (Intel Xeon).", "Together these used 39 vCPU-minutes."]}}